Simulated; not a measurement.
{"material": "HfO2 with Si on 12.5% of the cation sites, with the dopants in quasi-random arrangement 3, stress-free", "series": ["HfO2 with 4 Si on cation sites, in a cell of 32 formula units, stress-free: the dopants' arrangement changes", "HfO2 with n Si on cation sites, in a cell of 32 formula units, with the dopants in quasi-random arrangement 3, stress-free: the number n changes", "HfO2 with 4 X on cation sites, in a cell of 32 formula units, with the dopants in quasi-random arrangement 3, stress-free: the element X changes"], "method": "Plane-wave PAW DFT in our DFT code, with static nuclei, in a neutral periodic cell of 32 formula units, Hf28Si4O64. Structures were searched with the learned potential PET-MAD, which also proposed the steps, and relaxed on r²SCAN+rVV10's forces at the k-point (¼, ¼, ¼). Values in r²SCAN, PBEsol and LDA are each relaxed again in that functional, on its own lattice, and HSE06's are single points on the r²SCAN+rVV10 structures. Energies, gaps and charges are taken on four k-points that include Γ, after a search for lower electronic states, which also tries spin in the main method, and in the others if the gap is narrow. A gap is between the last filled and the first empty level there, a defect's included. The smooth cutoff is centred at 570 eV, or 510 eV in HSE06. The cell's edges are free and its angles held, but for the monoclinic phase's own. The polar phase's long axis is a, its polar and spacer layers alternate along b, and its polar axis is c. Space groups are those of the pure oxides. Each phase was tested for a plateau by relaxing its atoms further, towards 0.001 eV/Å, and then its cell if they moved, and any fall of over 0.5 meV per formula unit was kept. The cations are in one fixed quasi-random arrangement. Coordinations are Hoppe's effective ones, with their weighted bond lengths. The search for the tetragonal phase leans against forms in which Hf and Zr lose their eighth bond, and of two searches for a sevenfold phase, one that keeps it whole is preferred to one that half collapses. Two cells' levels are lined up by the mean electrostatic potential at their O atoms. There is no vibrational, surface or interface energy.", "known_errors": ["The checks against measurements give mean differences, for r²SCAN+rVV10 unless another method is named. Our marks were set beforehand. A value's is in brackets, and changes between compositions or stresses have to be within 50% of their size, with 80% going the right way.", "The polar phase's lattice constants, against measured ones of HfO2 with Ce, Y or Zr and of ZrO2: 0.6% off on 16 values (mark 1%). This met our marks.", "The HSE06 gap, against a film of Hf0.5Zr0.5O2: 6% too high on 1 value (mark 10%). This met our marks.", "The tetragonal phase's energy over the monoclinic's at 0 K, against the heats of that change in hot HfO2 and ZrO2: 28% too high on 2 values (mark 30%); the change is 98% off. This missed our marks.", "Whether the dopants with which one lab found a high remanent polarisation (Y, La, Sr, Ba, Nd, Sm and Er) favour polar over monoclinic HfO2, at 6.25%, more than those with a low one (Al, Ga, In, Mg, Co and Ni): 42 of 42 pairs go the right way. This met our marks. The order within either group wasn't tested.", "Which way HfO2's phases move with more Y, Sr, Ba, Mg or Ce, against experiment: 5 of 6 go the right way. This met our marks. The wrong one is Mg's.", "Other dopants weren't checked, nor the effects of vacancies or strain.", "VASP's r²SCAN+rVV10 differs by 6% on 23 energies (of 36 meV per formula unit on average).", "In undoped crystals, on 33 energies (of 47 meV per formula unit on average), the differences from the RPA are 6% for r²SCAN+rVV10, 33% for r²SCAN, 13% for PBEsol, 35% for LDA and 50% for HSE06.", "A doped cell's stress-free phases are searched twice, the second time harder. So a lower form may remain.", "Another quasi-random arrangement of the dopants changed 84 energies between phases by 24% on average, and 28 meV per formula unit at most."], "doubts": ["Some of these results are doubtful; see the notes after them."], "energy_over_the_monoclinic_phase_meV_per_formula_unit": {"antipolar orthorhombic (Pbca)": {"r²SCAN+rVV10": 62.4, "r²SCAN": 76.3, "PBEsol": 80.5, "LDA": 70.9, "HSE06": 83.4, "methods_agree_on_the_sign": "yes"}, "tetragonal (P4₂/nmc)": {"r²SCAN+rVV10": -18.4, "r²SCAN": -3.8, "PBEsol": 4.5, "LDA": -6.6, "HSE06": 1.2, "methods_agree_on_the_sign": "no"}}, "lowest_of_these": {"r²SCAN+rVV10": "tetragonal", "r²SCAN": "tetragonal", "PBEsol": "monoclinic", "LDA": "tetragonal", "HSE06": "monoclinic or tetragonal (within 2 meV)", "note": "In r²SCAN+rVV10 a cell that isn't counted as its phase lies lower still: the polar start's end."}, "phases": {"polar orthorhombic (Pca2₁)": {"search": "PET-MAD relaxed 27 starts, of which 0 kept this phase, and r²SCAN+rVV10 refined 2.", "not_found": "In r²SCAN+rVV10 it relaxed to a structure nearer to the tetragonal phase. It ended 0.42 Å rms from the pure tetragonal phase, with 8 atoms over 0.7 Å from its sites, and 20% of the way to the Pbcn phase. That end lies at -36.3 meV per formula unit from the monoclinic phase."}, "monoclinic (P2₁/c)": {"search": "PET-MAD relaxed 59 starts, of which 57 kept this phase, and r²SCAN+rVV10 refined 7.", "r²SCAN+rVV10": {"a_b_c_A": [5.347, 5.051, 5.031], "angles_deg": [90.0, 90.0, 98.5], "volume_per_cation_site_A3": 33.6, "by_element": {"Si": {"coordination": 4.7, "bond_A": 1.75, "bader_charge_e": 3.3}, "Hf": {"coordination": 6.3, "bond_A": 2.104, "bader_charge_e": 2.72}, "O": {"coordination": 2.8, "bond_A": 2.023, "bader_charge_e": -1.4}}}, "r²SCAN": {"a_b_c_A": [5.371, 5.069, 5.053], "angles_deg": [90.0, 90.0, 98.9]}, "PBEsol": {"a_b_c_A": [5.335, 5.054, 5.049], "angles_deg": [90.0, 90.0, 99.0]}, "LDA": {"a_b_c_A": [5.279, 5.009, 5.008], "angles_deg": [90.0, 90.0, 98.9]}, "gap_eV": {"r²SCAN+rVV10": 4.64, "r²SCAN": 4.68, "PBEsol": 3.95, "LDA": 3.87, "HSE06": 5.78}}, "antipolar orthorhombic (Pbca)": {"search": "PET-MAD relaxed 83 starts, of which 83 kept this phase, and r²SCAN+rVV10 refined 5.", "r²SCAN+rVV10": {"a_b_c_A": [5.187, 4.968, 5.083], "volume_per_cation_site_A3": 32.75, "by_element": {"Si": {"coordination": 4.2, "bond_A": 1.683, "bader_charge_e": 3.3}, "Hf": {"coordination": 6.6, "bond_A": 2.123, "bader_charge_e": 2.73}, "O": {"coordination": 2.8, "bond_A": 2.015, "bader_charge_e": -1.4}}}, "r²SCAN": {"a_b_c_A": [5.199, 4.984, 5.1]}, "PBEsol": {"a_b_c_A": [5.188, 4.965, 5.08]}, "LDA": {"a_b_c_A": [5.146, 4.903, 5.012]}, "gap_eV": {"r²SCAN+rVV10": 4.51, "r²SCAN": 4.52, "PBEsol": 3.94, "LDA": 3.89, "HSE06": 5.7}}, "tetragonal (P4₂/nmc)": {"search": "PET-MAD relaxed 67 starts, of which 59 kept this phase, and r²SCAN+rVV10 refined 9.", "r²SCAN+rVV10": {"a_b_c_A": [5.194, 5.045, 4.983], "volume_per_cation_site_A3": 32.65, "by_element": {"Si": {"coordination": 4.2, "bond_A": 1.686, "bader_charge_e": 3.31}, "Hf": {"coordination": 6.4, "bond_A": 2.119, "bader_charge_e": 2.73}, "O": {"coordination": 2.7, "bond_A": 2.009, "bader_charge_e": -1.4}}, "rms_shift_from_the_pure_phase_A": 0.37, "share_of_Hf_and_Zr_with_eight_bonds_of_those_that_vacancies_allow": 0.5}, "r²SCAN": {"a_b_c_A": [5.219, 5.06, 4.994]}, "PBEsol": {"a_b_c_A": [5.192, 5.048, 4.985]}, "LDA": {"a_b_c_A": [5.132, 5.003, 4.945]}, "gap_eV": {"r²SCAN+rVV10": 4.64, "r²SCAN": 4.66, "PBEsol": 4.04, "LDA": 4.02, "HSE06": 5.78}}, "non-polar orthorhombic (Pbcn)": {"search": "PET-MAD relaxed 51 starts, of which 51 kept this phase, and r²SCAN+rVV10 refined 2.", "not_found": "In r²SCAN+rVV10 it relaxed to a structure nearer to the tetragonal phase. It ended 0.37 Å rms from the pure tetragonal phase, with 2 atoms over 0.7 Å from its sites, and 21% of the way to the Pbcn phase. That end lies at -12.9 meV per formula unit from the monoclinic phase."}}, "r²SCAN+rVV10_structure_of_the_polar_start's_end": {"cell_A": [[10.419, 0.0, 0.0], [0.0, 10.033, 0.0], [0.0, 0.0, 10.019]], "fractional_positions": {"Si": "0.0187 0.0445 0.0047; 0.2789 0.2404 0.4991; 0.2510 0.4532 0.2817; 0.7508 0.0286 0.7765", "Hf": "0.0189 0.0226 0.5206; 0.9759 0.2477 0.2735; 0.9916 0.2719 0.7707; 0.0130 0.4838 0.0492; 0.9723 0.5213 0.5383; 0.9817 0.7599 0.3027; 0.0223 0.7701 0.8047; 0.2354 0.9720 0.2613; 0.2558 0.9923 0.7568; 0.2588 0.2477 0.0296; 0.2431 0.4892 0.7643; 0.2496 0.7198 0.0410; 0.2458 0.7126 0.5004; 0.4949 0.0069 0.0046; 0.4750 0.9737 0.5018; 0.5147 0.2504 0.2594; 0.4839 0.2421 0.7626; 0.5144 0.5175 0.9962; 0.5008 0.4824 0.5026; 0.5138 0.7512 0.2425; 0.4812 0.7384 0.7446; 0.7337 0.0001 0.2849; 0.7447 0.2612 0.0096; 0.7454 0.2549 0.5350; 0.7501 0.5133 0.2699; 0.7585 0.5413 0.7844; 0.7649 0.7959 0.0206; 0.7508 0.7814 0.5523", "O": "0.1563 0.0616 0.0892; 0.0772 0.0891 0.3346; 0.1736 0.1479 0.5944; 0.0763 0.1143 0.8671; 0.0961 0.3169 0.1326; 0.1805 0.3388 0.3875; 0.0821 0.4109 0.6581; 0.1518 0.3628 0.8946; 0.1767 0.5468 0.1692; 0.0855 0.6218 0.4133; 0.1484 0.6521 0.6692; 0.1043 0.6174 0.9260; 0.1263 0.8118 0.1756; 0.1380 0.8680 0.4199; 0.0832 0.9163 0.6758; 0.1901 0.8497 0.8900; 0.3990 0.1273 0.1443; 0.3222 0.0946 0.4079; 0.4137 0.0940 0.6506; 0.3362 0.1276 0.8884; 0.3459 0.3646 0.1834; 0.4159 0.3126 0.4273; 0.3230 0.3410 0.6418; 0.3971 0.3782 0.9015; 0.4120 0.6272 0.1273; 0.3261 0.5545 0.3849; 0.3885 0.6003 0.6239; 0.3580 0.6261 0.8792; 0.3623 0.8752 0.1200; 0.3812 0.8355 0.3737; 0.3346 0.8534 0.6244; 0.4298 0.8976 0.8549; 0.6631 0.1426 0.1578; 0.5865 0.1078 0.4001; 0.6649 0.1164 0.6701; 0.5784 0.1726 0.9230; 0.5968 0.3905 0.1359; 0.6563 0.3670 0.3870; 0.5851 0.3532 0.6327; 0.6565 0.4106 0.8910; 0.6710 0.6456 0.1316; 0.5763 0.5993 0.3609; 0.6416 0.6177 0.6334; 0.6099 0.6663 0.8856; 0.6078 0.8935 0.1332; 0.6353 0.8572 0.3897; 0.5868 0.8655 0.6319; 0.6839 0.9430 0.8999; 0.9143 0.1290 0.0959; 0.8330 0.1445 0.3762; 0.9193 0.1711 0.6090; 0.8277 0.1518 0.8519; 0.8471 0.3709 0.1519; 0.9079 0.3916 0.3993; 0.8309 0.4035 0.6504; 0.8997 0.3959 0.9021; 0.9219 0.6096 0.1754; 0.8281 0.6415 0.4126; 0.8939 0.6650 0.6601; 0.8616 0.6669 0.9052; 0.8476 0.8660 0.1882; 0.8844 0.8923 0.4369; 0.8315 0.9141 0.6961; 0.9505 0.9039 0.9565"}}, "notes_on_the_results": {"doubts": ["Of two searches for the stress-free monoclinic phase, before any neutral vacancy was added, the less distorted cell was kept, which lay 24% of the way to another phase or variant. The other, at 29%, was 5 meV per formula unit lower in r²SCAN+rVV10.", "The cell that is listed as tetragonal is so only on average. It has distorted with the cell's own period, and only 50% of the Hf and Zr that could have eight bonds keep them. An undistorted tetragonal phase would lie higher."]}, "run_times": ["one phase's search with PET-MAD, and its r²SCAN+rVV10 relaxations in our DFT code, 5 runs (96 atoms): 404 to 937 s each on 4 vCPUs (AMD EPYC).", "one phase's search with PET-MAD, and its r²SCAN+rVV10 relaxations in our DFT code, 5 runs (96 atoms): 558 to 1,578 s each on 8 vCPUs (AMD EPYC, Intel Xeon).", "tighter r²SCAN+rVV10 relaxations of the phases in our DFT code, 3 runs (96 atoms): 97 to 161 s each on 8 vCPUs (AMD EPYC, Intel Xeon).", "r²SCAN+rVV10 single points in our DFT code, with a search for lower electronic states and Bader charges (96 atoms): 2,021 s on 8 vCPUs (Intel Xeon).", "the phases, bands and saddle relaxed again in r²SCAN, in our DFT code, with steps from PET-MAD (96 atoms): 221 s on 8 vCPUs (AMD EPYC).", "tighter r²SCAN relaxations of the phases in our DFT code (96 atoms): 588 s on 8 vCPUs (Intel Xeon).", "r²SCAN single points in our DFT code, with a search for lower electronic states (96 atoms): 844 s on 8 vCPUs (Intel Xeon).", "the phases, bands and saddle relaxed again in PBEsol, in our DFT code, with steps from PET-MAD (96 atoms): 238 s on 8 vCPUs (Intel Xeon).", "tighter PBEsol relaxations of the phases in our DFT code (96 atoms): 137 s on 8 vCPUs (AMD EPYC).", "PBEsol single points in our DFT code, with a search for lower electronic states (96 atoms): 130 s on 8 vCPUs (Intel Xeon).", "the phases, bands and saddle relaxed again in LDA, in our DFT code, with steps from PET-MAD (96 atoms): 240 s on 8 vCPUs (Intel Xeon).", "tighter LDA relaxations of the phases in our DFT code (96 atoms): 135 s on 8 vCPUs (AMD EPYC).", "LDA single points in our DFT code, with a search for lower electronic states (96 atoms): 115 s on 8 vCPUs (Intel Xeon).", "HSE06 single points in our DFT code, with a search for lower electronic states (96 atoms): 993 s on 16 vCPUs (AMD EPYC)."]}